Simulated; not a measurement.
{"material": "amorphous SiO₂/largely crystalline HfO₂ with an oxide layer of 75% V and 25% Ca", "family": "dipole layers between amorphous silica and largely crystalline hafnia", "design": {"dopant": "Ca", "codopant": "V", "share": 75}, "added_cations_1e14_per_cm2": {"Ca": 1.81, "V": 5.44}, "method": "Learned potentials made this structure. NEP89 quenched the two films, and PET-MAD relaxed them, and then, with every mass set to 25 u, melted the middle of the stack at 5000 K, held it at 3200 K for 4.5 ps, cooled it to 1400 K in 9 ps and then to 100 K, and relaxed it. r²SCAN at 500 eV (PAW, Γ point, dipole correction) then relaxed it for up to 12 steps, towards 0.12 eV/Å. Atoms tagged 0 stayed where the potentials put them, and those tagged 2 moved as one body. The undoped stacks' and crystalline oxides' values were calculated beforehand in the DFT code, with the same PAW files. A threshold shift is the vacuum step of a blank, which is the same stack with a layer of HfO₂, less this stack's.", "check_against_measurements": "This method missed its check: for six elements, differences between mean shifts were 0.32 V off, where 0.25 was allowed and predicting no change gives 0.44. That supports a large change's direction, and not its size. The other quantities are unchecked. No measured shift was compared for Ca. No measured shift was compared for V.", "limits": "There is no silicon channel, gate metal or fixed charge, and the layer was put at the interface by hand. The potentials have no explicit long-range electrostatics. PET-MAD's energies favour large dipoles more than r²SCAN's do, so it probably exaggerates differences between layers. The slab's free faces can set its gap. The melt's height is fixed by an assumed volume for each oxide, which the added thickness mostly repeats.", "note": "This is one small glass. Its step scatters from glass to glass by 0.6 to 1.2 V, depending on the layer, so only the mean of many is a prediction. A state's shares are as the DFT code divides it among the atoms, and another division would give other shares.", "zero_of_the_shifts": "The blank only adds HfO₂ to HfO₂, which should shift nothing, yet its vacuum step lies 0.26 ± 0.05 V from that of the stack with no layer, for an unknown cause. So the zero of these shifts is unsure by about that much, and those from the blank were mostly more negative than the measured ones.", "threshold_shift_of_all_cells_V": {"mean": -0.392, "standard_error": 0.072, "cells": 125, "mean_from_the_stack_with_no_layer": -0.116}, "r2SCAN": {"vacuum_step_hafnia_less_silica_eV": 0.73, "slab_gap_eV": 2.001, "highest_filled_state_shares": {"O": 0.94, "Si": 0.0, "Hf": 0.05, "V": 0.0, "Ca": 0.0}, "lowest_empty_state_shares": {"O": 0.24, "Si": 0.0, "Hf": 0.03, "V": 0.73, "Ca": 0.0}, "threshold_shift_V": -1.784, "largest_force_left_eV_per_angstrom": 0.088, "dopants": {"Ca": {"effective_coordination_number": 5.32, "oxygen_bond_angstrom": 2.357, "share_of_its_oxygens_on_Si": 0.1, "share_of_its_oxygens_on_Hf": 0.4}, "V": {"effective_coordination_number": 4.13, "oxygen_bond_angstrom": 1.735, "share_of_its_oxygens_on_Si": 0.0, "share_of_its_oxygens_on_Hf": 0.71}}, "Si_O_Si_bridges": 48, "oxygens_on_one_Si": 0, "O_O_bonds": 0}, "structure_from_the_learned_potentials": {"cell_angstrom": [10.5, 10.5, 30.0], "elements": "O Si O O O Si Si Si Si O O Si O O Si O O Si O O O Si O O O O O Si Si Si O O O O O Si O Si O Si O O O Si Si O O O Si Si O O Si O Si O O O O O O Si O O Si O O O O O O Si Hf O O Hf O Hf O Hf O O Hf O Hf O O O O O Hf Hf Hf O O Hf O O O Hf O Hf O Hf O O O O Hf Hf Hf Hf O Hf O O O Hf O O O O O Hf O Hf O O O O Hf O O O O Hf O O O O O Hf O O V O V O Ca O O O O V O O O V O V O O Ca V O O O O O", "tags": "0001011010000111101011011110001101000101110000011001111010000110010101112222112111222211111122212211222211112211122221122121221111122111212222111111111111111111111111111", "positions_angstrom": [[9.705, 2.914, 5.391], [5.353, 4.503, 6.802], [2.316, 9.972, 5.916], [6.143, 3.701, 10.704], [0.91, 6.389, 7.731], [9.159, 6.24, 11.932], [5.245, 10.441, 11.81], [0.956, 6.766, 6.132], [1.519, 7.07, 11.665], [6.154, 0.969, 7.997], [7.594, 1.298, 5.829], [10.492, 2.656, 8.541], [0.578, 3.699, 7.446], [7.636, 8.631, 10.4], [4.934, 2.664, 10.995], [1.464, 7.288, 10.084], [2.186, 10.076, 10.313], [9.18, 1.547, 6.168], [5.274, 10.087, 10.218], [6.654, 5.392, 6.422], [1.073, 3.7, 11.794], [2.27, 9.912, 11.927], [1.204, 1.643, 8.919], [0.979, 0.168, 12.55], [8.091, 7.302, 12.607], [5.56, 1.532, 11.979], [9.102, 4.62, 12.14], [7.882, 5.614, 7.428], [3.874, 9.891, 6.452], [2.011, 6.292, 8.917], [0.13, 6.745, 12.387], [6.394, 6.281, 10.065], [5.508, 2.968, 6.285], [2.582, 5.865, 12.002], [10.183, 0.298, 5.818], [0.75, 9.684, 6.381], [4.953, 0.424, 5.75], [7.723, 7.184, 9.69], [9.308, 1.839, 7.766], [2.403, 4.405, 11.238], [10.149, 0.063, 10.287], [3.686, 3.511, 11.586], [0.666, 5.363, 5.309], [6.073, 1.426, 6.432], [3.725, 6.947, 6.615], [9.153, 5.271, 6.583], [5.13, 4.514, 8.423], [2.239, 4.851, 9.667], [10.001, 3.41, 11.489], [10.303, 4.247, 6.124], [4.221, 5.457, 6.157], [9.888, 3.342, 9.874], [0.98, 0.087, 9.337], [8.893, 9.878, 12.45], [6.315, 4.747, 9.504], [3.804, 10.355, 8.016], [9.584, 1.964, 12.106], [2.442, 7.147, 5.678], [4.506, 8.368, 6.377], [0.769, 9.697, 8.014], [0.193, 8.203, 5.915], [7.737, 8.816, 12.03], [6.307, 9.435, 12.526], [7.91, 7.113, 8.078], [4.909, 0.551, 8.966], [2.19, 8.338, 12.399], [7.689, 4.542, 8.649], [4.378, 1.928, 9.66], [3.37, 6.848, 8.211], [3.749, 10.291, 12.432], [9.035, 6.465, 10.331], [10.002, 0.411, 11.872], [0.997, 6.532, 24.252], [0.989, 2.53, 22.684], [0.997, 5.055, 22.868], [4.495, 1.278, 24.265], [9.698, 8.896, 21.011], [5.089, 7.151, 17.16], [2.747, 5.381, 24.684], [9.836, 10.109, 19.271], [6.215, 8.958, 21.045], [9.458, 4.3, 17.901], [6.245, 3.941, 23.158], [6.247, 0.13, 24.691], [0.994, 1.275, 24.264], [7.993, 10.308, 22.87], [3.997, 8.345, 15.721], [6.283, 3.615, 21.094], [2.812, 8.815, 21.033], [0.729, 1.037, 18.731], [5.477, 2.327, 17.445], [4.283, 2.206, 20.666], [7.996, 6.531, 24.255], [4.492, 7.778, 22.677], [0.995, 10.31, 22.863], [7.881, 2.18, 20.467], [2.744, 2.572, 24.639], [7.99, 2.531, 22.679], [1.525, 7.394, 15.493], [1.102, 7.644, 20.488], [6.248, 7.821, 24.632], [7.994, 1.279, 24.263], [4.496, 10.306, 22.876], [2.745, 3.939, 23.163], [2.907, 7.491, 17.823], [6.78, 8.089, 16.538], [0.711, 8.725, 18.921], [2.758, 6.369, 20.639], [6.245, 9.193, 23.16], [9.744, 9.196, 23.149], [4.462, 7.617, 20.529], [6.23, 4.873, 19.475], [6.215, 6.425, 20.83], [4.496, 6.526, 24.26], [2.739, 7.824, 24.63], [9.738, 2.575, 24.641], [7.991, 7.781, 22.67], [2.715, 4.888, 19.31], [2.854, 3.723, 21.038], [9.746, 5.386, 24.682], [4.494, 5.055, 22.869], [8.69, 4.848, 15.502], [9.746, 7.826, 24.62], [0.983, 2.129, 20.592], [4.492, 2.527, 22.679], [2.744, 9.192, 23.155], [4.581, 6.005, 18.914], [9.552, 3.687, 20.845], [9.223, 9.722, 17.106], [8.182, 5.581, 19.52], [8.113, 7.285, 20.69], [9.746, 0.131, 24.68], [6.246, 5.379, 24.683], [4.554, 3.491, 19.027], [9.947, 6.33, 20.873], [6.379, 10.012, 19.235], [2.741, 0.129, 24.683], [2.688, 1.129, 20.712], [7.995, 5.058, 22.867], [0.998, 7.78, 22.666], [6.242, 2.572, 24.634], [9.743, 3.943, 23.164], [5.806, 0.465, 17.587], [3.44, 1.516, 17.969], [3.4, 4.376, 15.821], [5.097, 8.49, 18.755], [9.979, 4.928, 19.503], [7.156, 3.116, 18.747], [0.411, 5.414, 16.332], [2.328, 4.69, 14.583], [7.074, 2.939, 16.221], [6.582, 5.42, 17.372], [0.826, 5.988, 18.953], [2.438, 8.399, 16.508], [5.974, 1.107, 20.458], [9.765, 1.12, 20.803], [1.45, 2.305, 16.323], [7.885, 4.305, 16.803], [4.476, 5.757, 15.687], [8.39, 8.278, 17.21], [8.057, 0.616, 19.15], [4.371, 2.967, 15.846], [3.269, 6.831, 14.115], [1.907, 1.16, 17.36], [1.009, 3.673, 19.334], [2.523, 4.696, 17.247], [1.92, 10.076, 16.543], [9.382, 7.025, 16.912], [8.008, 8.481, 19.006]]}, "structure_after_r2SCAN": {"cell_angstrom": [10.5, 10.5, 30.0], "elements": "O Si O O O Si Si Si Si O O Si O O Si O O Si O O O Si O O O O O Si Si Si O O O O O Si O Si O Si O O O Si Si O O O Si Si O O Si O Si O O O O O O Si O O Si O O O O O O Si Hf O O Hf O Hf O Hf O O Hf O Hf O O O O O Hf Hf Hf O O Hf O O O Hf O Hf O Hf O O O O Hf Hf Hf Hf O Hf O O O Hf O O O O O Hf O Hf O O O O Hf O O O O Hf O O O O O Hf O O V O V O Ca O O O O V O O O V O V O O Ca V O O O O O", "tags": "0001011010000111101011011110001101000101110000011001111010000110010101112222112111222211111122212211222211112211122221122121221111122111212222111111111111111111111111111", "positions_angstrom": [[9.705, 2.914, 5.391], [5.353, 4.503, 6.802], [2.316, 9.972, 5.916], [6.153, 3.703, 10.701], [0.91, 6.389, 7.731], [9.197, 6.247, 11.933], [5.261, 10.444, 11.807], [0.956, 6.766, 6.132], [1.582, 7.067, 11.71], [6.154, 0.969, 7.997], [7.594, 1.298, 5.829], [10.492, 2.656, 8.541], [0.578, 3.699, 7.446], [7.648, 8.633, 10.39], [4.952, 2.656, 10.993], [1.498, 7.265, 10.112], [2.202, 10.086, 10.304], [9.18, 1.547, 6.168], [5.282, 10.084, 10.209], [6.654, 5.392, 6.422], [1.089, 3.696, 11.782], [2.293, 9.912, 11.926], [1.204, 1.643, 8.919], [0.99, 0.152, 12.542], [8.103, 7.298, 12.59], [5.609, 1.528, 11.955], [9.122, 4.628, 12.123], [7.882, 5.614, 7.428], [3.874, 9.891, 6.452], [2.011, 6.292, 8.917], [0.163, 6.759, 12.38], [6.41, 6.279, 10.068], [5.508, 2.968, 6.285], [2.627, 5.844, 12.019], [10.183, 0.298, 5.818], [0.75, 9.684, 6.381], [4.953, 0.424, 5.75], [7.744, 7.183, 9.695], [9.308, 1.839, 7.766], [2.422, 4.402, 11.239], [10.155, 0.058, 10.285], [3.702, 3.5, 11.562], [0.666, 5.363, 5.309], [6.073, 1.426, 6.432], [3.725, 6.947, 6.615], [9.153, 5.271, 6.583], [5.13, 4.514, 8.423], [2.252, 4.846, 9.66], [10.016, 3.41, 11.49], [10.303, 4.247, 6.124], [4.221, 5.457, 6.157], [9.895, 3.352, 9.867], [0.985, 0.086, 9.345], [8.892, 9.884, 12.431], [6.318, 4.748, 9.507], [3.804, 10.355, 8.016], [9.601, 1.961, 12.088], [2.442, 7.147, 5.678], [4.506, 8.368, 6.377], [0.769, 9.697, 8.014], [0.193, 8.203, 5.915], [7.748, 8.814, 12.022], [6.304, 9.408, 12.504], [7.91, 7.113, 8.078], [4.909, 0.551, 8.966], [2.269, 8.347, 12.377], [7.689, 4.542, 8.649], [4.389, 1.928, 9.653], [3.37, 6.848, 8.211], [3.76, 10.347, 12.414], [9.058, 6.47, 10.328], [10.016, 0.406, 11.875], [1.61, 6.392, 24.323], [1.601, 2.39, 22.755], [1.609, 4.916, 22.939], [5.107, 1.138, 24.336], [10.295, 8.761, 21.065], [5.722, 7.031, 17.187], [3.359, 5.242, 24.755], [10.497, 10.022, 19.334], [6.866, 8.8, 21.099], [10.048, 4.244, 17.944], [6.857, 3.802, 23.229], [6.859, -0.01, 24.762], [1.606, 1.135, 24.335], [8.605, 10.169, 22.941], [4.683, 8.187, 15.597], [6.879, 3.484, 21.157], [3.43, 8.672, 21.093], [1.401, 0.94, 18.753], [6.174, 2.196, 17.504], [4.916, 2.104, 20.74], [8.608, 6.391, 24.326], [5.104, 7.639, 22.748], [1.607, 10.17, 22.934], [8.498, 2.048, 20.557], [3.356, 2.432, 24.71], [8.603, 2.392, 22.75], [2.2, 7.238, 15.359], [1.716, 7.524, 20.553], [6.86, 7.681, 24.703], [8.607, 1.14, 24.334], [5.108, 10.166, 22.946], [3.357, 3.8, 23.234], [3.542, 7.383, 17.702], [7.401, 8.008, 16.558], [1.358, 8.634, 19.01], [3.371, 6.242, 20.649], [6.857, 9.053, 23.231], [10.356, 9.056, 23.22], [5.071, 7.481, 20.588], [6.836, 4.752, 19.539], [6.801, 6.283, 20.899], [5.108, 6.386, 24.33], [3.351, 7.684, 24.7], [10.35, 2.436, 24.712], [8.603, 7.641, 22.741], [3.32, 4.756, 19.334], [3.456, 3.599, 21.078], [10.358, 5.247, 24.753], [5.107, 4.915, 22.94], [9.316, 4.824, 15.534], [10.358, 7.687, 24.69], [1.638, 2.028, 20.648], [5.104, 2.388, 22.75], [3.356, 9.052, 23.226], [5.184, 5.88, 18.935], [10.139, 3.57, 20.9], [9.808, 9.703, 17.205], [8.777, 5.493, 19.595], [8.686, 7.193, 20.757], [10.359, -0.008, 24.751], [6.858, 5.24, 24.754], [5.176, 3.346, 19.059], [10.555, 6.187, 20.926], [6.987, 9.885, 19.303], [3.353, -0.01, 24.754], [3.328, 1.014, 20.759], [8.607, 4.919, 22.938], [1.61, 7.641, 22.737], [6.854, 2.433, 24.704], [10.356, 3.804, 23.234], [6.515, 0.339, 17.623], [4.106, 1.317, 17.945], [4.044, 4.195, 15.845], [5.71, 8.352, 18.802], [10.571, 4.837, 19.605], [7.789, 2.99, 18.84], [1.032, 5.421, 16.517], [3.095, 4.454, 14.497], [7.758, 2.841, 16.296], [7.211, 5.325, 17.434], [1.441, 5.892, 18.98], [3.13, 8.269, 16.359], [6.566, 0.97, 20.513], [10.433, 1.011, 20.866], [2.169, 2.142, 16.315], [8.541, 4.25, 16.844], [5.086, 5.605, 15.731], [8.995, 8.243, 17.256], [8.677, 0.466, 19.296], [5.066, 2.833, 15.897], [3.896, 6.566, 14.056], [2.57, 0.987, 17.363], [1.588, 3.592, 19.399], [3.124, 4.555, 17.253], [2.561, 9.917, 16.472], [10.038, 7.033, 16.952], [8.596, 8.346, 19.037]]}, "run_times": ["melt and quench of 2 cells with the learned potential PET-MAD, 64 runs (169 atoms): 3,159 to 12,857 s each on 4 vCPUs (AMD EPYC, Intel Xeon).", "r²SCAN relaxation, 128 runs (169 atoms): 112 to 1,063 s each on 16 vCPUs (AMD EPYC, Intel Xeon).", "HSE06 single point, 4 runs (169 atoms): 953 to 1,256 s each on 16 vCPUs (AMD EPYC, Intel Xeon)."]}